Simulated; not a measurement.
{"formula": "Ag2RuBr4F2", "space_group": "C2/m", "property": "magnetic ordering temperature, exchange couplings and magnons", "method": {"name": "r²SCAN+rVV10 fit to collinear orders' energies, with a classical Monte Carlo", "program": "The DFT code and UppASD 6.0.2", "known_error": "On insulators in our tests, it came within a quarter of the measured ordering temperature for 8 of 17, and was mostly too high."}, "notes": ["The couplings are from the energies of collinear orders, with the relaxed crystal held. 18 runs were made, in cells of up to 36 atoms. The k-meshes have 24 to 60 points.", "The magnons are from linear spin-wave theory without anisotropy.", "The Curie–Weiss temperature is much rougher than an ordering temperature, and can have the wrong sign where couplings compete.", "A coupling's neighbours are the number of such pairs that an atom of its first site has, on average.", "With the same couplings, quantum spins S would have mean-field and Curie–Weiss temperatures (S + 1)/S times as large as these classical ones.", "The remaining notes are on the crystal's structure and ground state.", "Without a U, the gap in r²SCAN+rVV10 of a compound with moments on an open d shell can be several times too narrow.", "r²SCAN+rVV10 can choose the wrong magnetic order, or give one to a crystal that really has none."], "caution": "The crystal's structure or ground state is in some doubt; see the notes after the results.", "structure": {"cell": {"a": 9.799, "b": 7.372, "c": 5.397, "beta": 92.33}, "sites": [["Ag", "4i", 0.3629, 0, 1.129], ["Ru", "2a", 0, 0, 0], ["Br", "8j", 0.1239, 0.238, 0.2468], ["F", "4i", 0.1375, 0, 0.768]], "relaxed_in": "r²SCAN+rVV10", "starting_structure": "a calculated one from the Alexandria database"}, "values": {"neel_temperature_K": 43, "mean_field_temperature_K": 64, "curie_weiss_temperature_K": -84, "model_keeps_the_order": true, "magnon_bandwidth_meV": 17, "fastest_magnon_speed_km_per_s": 11, "slowest_magnon_speed_km_per_s": 6.9, "mean_spins_with_what_they_induce_μB": {"Ru": 2.0}, "chief_couplings": [{"pair": "Ru–Ru", "distance_Å": 5.4, "neighbours": 2, "spins": "opposed", "J_meV": -2.96}, {"pair": "Ru–Ru", "distance_Å": 6.13, "neighbours": 4, "spins": "opposed", "J_meV": -3.3}, {"pair": "Ru–Ru", "distance_Å": 7.37, "neighbours": 2, "spins": "parallel", "J_meV": -0.19}, {"pair": "Ru–Ru", "distance_Å": 8.04, "neighbours": 4, "spins": "parallel", "J_meV": -0.25}, {"pair": "Ru–Ru", "distance_Å": 8.3, "neighbours": 4, "spins": "parallel", "J_meV": -0.31}]}, "ground_state": {"method": "r²SCAN+rVV10", "program": "dft", "energy_above_hull_meV_per_atom": 71, "magnetic_order": "antiferromagnetic"}, "notes_on_the_results": {"notes": ["They are fitted to E = −Σ J e·e over pairs of unit vectors, so a positive J favours parallel spins. There are 6 couplings, out to 9.1 Å, which take in those of longer bonds. Of the couplings, 1 is too small to tell from none, and taken as none. The fit misses the energies by 0.08 meV per spin, where those energies span 19 meV per spin.", "All of one atom's couplings add up to: Ru +16.5 meV. In such a sum each counts as positive where it favours this order. In the model, parallel spins lie 19 meV per spin above this order, with the structure held.", "In the model this order is stable against every small turn, so no spiral, canting or other order lies lower.", "The remaining notes are on the crystal's structure and ground state.", "The crystal's relaxation moved far from the starting structure.", "The ground state leaves out spin–orbit coupling, which is strong on Ru, and can change or remove the moments, and with them the order and any gap."]}, "run_times": {"this_property": ["r²SCAN+rVV10 single point, 18 runs (spin-polarised): from 9 s (18 atoms, 50 k-points) to 68 s (36 atoms, 32 k-points) on 16 vCPUs, summing to 8.0 min.", "UppASD, classical Heisenberg Monte Carlo temperature scan with the model's ground state and spin waves (2 spins and 16 couplings per cell, supercells of some thousands of spins): 16 s on 16 vCPUs (AMD EPYC).", "Together these used 2.2 vCPU-hours."]}}